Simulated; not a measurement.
{"formula": "La8As3Te4S", "space_group": "R-3m", "property": "Bader charges", "method": {"name": "r²SCAN+rVV10, with Bader's analysis of the density", "program": "our DFT code", "known_error": "In our tests on over 100 crystals, our DFT code's and VASP's mean charges of an element differed by 0.01 e in the median, and by about 0.3 e at most, in perchlorates, where our DFT code's match a calculation with all the electrons."}, "notes": ["A Bader charge is not an oxidation state: in a salt it's usually smaller, and in an alloy it also counts how the atoms share the space.", "Our own script averages the atoms' charges, and gives any maximum of the density on a bond between two like atoms of a non-metal or metalloid to those atoms.", "Electrons between the atoms, as in an electride, count as an atom's unless the density has a maximum there.", "The values leave out spin–orbit coupling."], "values": {"mean_charges_e": {"La": 1.57, "As": -1.84, "Te": -1.36, "S": -1.57}, "mean_basin_volumes_Å3": {"La": 23.9, "As": 35.2, "Te": 42.2, "S": 30.3}}, "structure": {"cell": {"a": 8.782, "c": 22.268}, "sites": [["La", "6c", 0, 0, 0.241], ["La", "18h", 0.1656, 0.8344, 0.5733], ["As", "9d", 0.5, 0, 0.5], ["Te", "3a", 0, 0, 0], ["Te", "9e", 0.5, 0, 0], ["S", "3b", 0, 0, 0.5]], "relaxed_in": "r²SCAN+rVV10", "starting_structure": "a calculated one from the Alexandria database"}, "ground_state": {"method": "r²SCAN+rVV10", "program": "our DFT code", "energy_above_hull_meV_per_atom": 4, "magnetic_order": "none"}, "run_times": {"this_property": ["Our DFT code, r²SCAN+rVV10 single point with Bader charges (16 atoms, 448 k-points): 31 s on 16 vCPUs (AMD EPYC)."]}}